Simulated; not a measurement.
{"formula": "ZnSb", "space_group": "Pbca", "property": "point defect", "of": {"defect": "Se on Sb's site"}, "method": {"name": "r²SCAN supercell at one k-point, searched from several starting structures in PBEsol, corrected for its size, and set against HSE06's band edges", "program": "VASP 6.6.1, with our DFT code for the band edges and the permittivity, and pydefect 0.10.1 for the correction", "known_error": "Twenty donors' levels were 0.15 eV from measured ones on average, but the seven deeper than 0.1 eV were 0.4 off and the worst 1.4; formation energies were 0.5 eV off for Schottky and Frenkel pairs, nearly all in halides, and a like calculation of neutral oxygen vacancies was 0.8 eV off."}, "notes": ["Charges from +1 to −3 were calculated, in a supercell of 48 atoms whose images lie 9.9 Å apart. There, at one mean-value k-point, away from Γ, VASP relaxed 20 defect structures with PBEsol, and then, with r²SCAN, the best at each charge that the defect held. A relaxation stops, often at its first step in the second functional, once it is predicted to gain under 4 meV more in the first or 8 meV in the second, and that gain is counted. One that runs out of steps may have up to 50 meV left. The size correction (after Kumagai and Oba) uses a static permittivity of 24 to 30 by axis."], "caution": "Some of these results are doubtful; see the notes after them.", "structure": {"cell": {"a": 6.218, "b": 7.732, "c": 8.136}, "sites": [["Zn", "8c", 0.0366, 0.1041, 0.1267], ["Sb", "8c", 0.1416, 0.5832, 0.8913]], "relaxed_in": "r²SCAN", "starting_structure": "a measured one from the Crystallography Open Database"}, "values": {"host_band_gap_eV": 0.62, "stable_charges": [1, -1, -3], "transition_levels": [{"charges": "+1/-1", "above_valence_band_eV": 0.22, "below_conduction_band_eV": 0.4}, {"charges": "-1/-3", "above_valence_band_eV": 0.52, "below_conduction_band_eV": 0.1}], "formation_energy_with_fermi_level_at_valence_band_top_eV": {"+1": 1.3, "-1": 1.75, "-2": 2.46, "-3": 2.8}, "formation_energy_with_fermi_level_in_mid_gap_eV": 1.44, "growth_for_these_energies": {"favours_the_defect": "most", "chemical_potentials_from_elements_at_0_K_eV": {"Se": -1.7, "Sb": -0.15}, "in_equilibrium_with": ["elemental Zn", "solid ZnSb₂ (structure by analogy)", "solid ZnSe from the Materials Project"]}, "capture_of_a_carrier": {"charge_before": -3, "captures": "hole", "zero_phonon_line_eV": 0.33, "relaxation_energy_eV": 0.15, "mean_phonon_energy_meV": 14, "huang_rhys_factor": 10.9, "classical_barrier_to_nonradiative_capture_eV": 0.05, "emission_peak_if_radiative_eV": null, "emission_width_at_300_K_eV": null}}, "ground_state": {"method": "r²SCAN", "program": "our DFT code", "energy_above_hull_meV_per_atom": 1, "magnetic_order": "none"}, "notes_on_the_results": {"notes": ["Aligned by the mean electrostatic potential, HSE06's valence-band top lies 0.13 eV below r²SCAN's, and its conduction-band bottom 0.14 eV above r²SCAN's, whose gap is 0.35 eV with the supercell's settings. These values leave out spin–orbit coupling, which narrows the ground state's gap by 0.02 eV. Unless it is said below, a deep level stays put while those edges move, so its depth changes by that edge's shift.", "The level (+1/−1) takes more than one electron at once (negative U), and there the charge 0 lies 0.22 eV higher by a hydrogen-like estimate. The level (−1/−3) takes more than one electron at once (negative U), and there the charge −2 lies 0.19 eV higher.", "At a charge of +1, it has 4 Zn at 2.60 to 3.07 Å and 1 Sb at 2.68 Å, where Sb had 4 Zn at 2.66 to 2.85 Å and 1 Sb at 2.81 Å. At a charge of −1, it has 4 Zn at 2.52 to 2.77 Å, where Sb had 4 Zn at 2.66 to 2.85 Å and 1 Sb at 2.81 Å (of which 1 Zn is now 3.08 Å away and 1 Sb is now 3.59 Å away), and lies 0.4 Å off the site, and 2 Zn atoms have moved 0.6 to 0.8 Å towards the defect's site. At a charge of −3, it has 4 Zn at 2.46 to 2.63 Å, where Sb had 4 Zn at 2.66 to 2.85 Å and 1 Sb at 2.81 Å (of which 1 Zn is now 3.78 Å away and 1 Sb is now 3.61 Å away), and lies 0.6 Å off the site, and one Zn atom has moved 1.3 Å off its site.", "At a charge of −3 the defect can capture a hole from the valence-band top, which frees 0.33 eV. The atoms then move, by 3.1 amu^½ Å in mass-weighted distance, and give 0.15 eV to phonons, so the emission peaks at 0.18 eV. Of that relaxation, 0.02 eV is the correction for the cell's size, mostly for the ions' polarisation beyond it. The motion and its forces are only those within the cell. By the forces that set off that motion, the phonons' mean energy is 14 meV, and so the Huang–Rhys factor is 11. That makes the band 0.11 eV wide at half its height in the cold, and 0.21 eV at 300 K. The two states' parabolas cross 0.05 eV up, which is the classical barrier to capture without light. Any error in HSE06's gap passes into these energies. This capture is at the level (−2/−3), 0.33 eV above the valence-band top and 0.29 eV below the conduction-band bottom. That isn't among the levels above, since the state at a charge of −2 misses being stable by 0.19 eV where it comes nearest. In that state, with one unpaired electron and 54% of the atoms' spin on three Sb and four Zn, it has 4 Zn at 2.48 to 2.62 Å, where Sb had 4 Zn at 2.66 to 2.85 Å and 1 Sb at 2.81 Å (of which 1 Zn is now 3.62 Å away and 1 Sb is now 3.61 Å away), and lies 0.5 Å off the site, and one Zn atom has moved 1.2 Å off its site. Stiff modes rule the phonons' mean energy, so the Huang–Rhys factor is a lower bound. By these energies so much of what the capture frees goes to phonons that it would hardly give light, so its peak and width are only for information. In our tests in GaN, this method's emission peaks were 0.15 to 0.9 eV too low.", "That near the conduction-band bottom, and at so high a charge, (−1/−3) may not lie in the gap at all, given the error of the correction for the cell's size.", "The level (−1/−3) lies inside r²SCAN's own conduction band, and would leave the gap if it moved with that edge to HSE06's. Only the nearest neighbours are listed, so longer bonds may be left out.", "Another form of this crystal is 2 meV per atom lower, so this one may be unstable to a distortion that this supercell can't hold.", "The remaining notes are on the crystal's structure and ground state.", "In r²SCAN, a gap as narrow as this crystal's is often half the real one, or less."]}, "run_times": {"this_property": ["Our DFT code, r²SCAN single point (16 atoms, 24 k-points): 13 s on 4 vCPUs (AMD EPYC).", "Our DFT code, HSE06 single point with band energies (16 atoms, 54 k-points, bands at 8 k-points): 8.9 min on 16 vCPUs (AMD EPYC).", "Our DFT code, r²SCAN single point with band energies (16 atoms, 54 k-points, bands at 4 k-points): 18 s on 4 vCPUs (AMD EPYC).", "Our DFT code, r²SCAN DFPT Γ-point phonons, permittivity and Born charges with their ground state (16 atoms, 96 k-points, 8×8×8 k-mesh for the density and further k-points of its own for the field's response): 6.2 min on 16 vCPUs (AMD EPYC).", "pydefect, finite-size charge corrections, 23 runs: 2 s each on 4 vCPUs (AMD EPYC), summing to 46 s.", "Its runs, timed or not, include those on the perfect crystal, and any on an element, but not those behind its hull of competing phases."]}}